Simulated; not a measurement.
{"fragment": "Co(CH2CHCH)", "formula": "CoC3H4", "covered_by": "Si*, 18 in the cell, or 15.4 a nm²", "face": "CoSi(100)", "about": "Part of a network of reactions for the thermal atomic layer deposition of CoSi on itself. The slab was cut from the crystal at rev-vdW-DF2's lattice (a = 4.419 Å), and is 7.5 Å thick, with its lowest 50% of atoms held and Co and Si outermost. In rev-vdW-DF2 it had the lowest surface energy, by only 1 to 3%, of 29 endings of 6 low-index faces that aren't polar, each in its smallest cell, at chemical potentials midway between those of the film's equilibria with its two neighbouring solids. In rev-vdW-DF2's tests of this slab with Cl, CO and an adatom, a finer k-mesh than the energies' moved an energy of adsorption by up to 0.008 eV (0.5%), a wider cell (where the site was the same) by 0.005 eV (0.3%), and more held layers by 0.01 eV (0.7%), where the percentages are of those energies' mean size. The clean slab has no moment in rev-vdW-DF2, but r²SCAN+rVV10 has a magnetic state that is 20 meV an atom lower, which isn't used.", "method": "Plane-wave PAW DFT in our DFT code. rev-vdW-DF2 made the structures and vibrations, from starts that learned potentials proposed, and r²SCAN+rVV10, optB88-vdW and RPBE are single points on those structures. optB88-vdW is close kin to rev-vdW-DF2, so their agreement shows little. RPBE has no dispersion, so it binds large fragments too weakly, to the slab and to each other. A star marks what is adsorbed. Energies are electronic, with no zero-point energy unless they say so. PET-MAD ran with D3 dispersion. The slab is Co48Si48, with its lowest 48 atoms held, in a cell of 1.17 nm² by 27.5 Å, with a dipole correction. Its k-mesh is 2×2 shifted for structures and 3×3 for energies, which are extrapolated from a Gaussian smearing of 0.2 eV. Each energy had a search for lower electronic states. rev-vdW-DF2's also tested for a magnet, and the other methods have spin only where it found one. In a bond or a structure the slab's atoms are marked (s) and the layer's (l), and z is from the slab's highest atom under the layer alone. Atoms count as bonded within 1.22 times the sum of their covalent radii plus 0.1 Å, and hollows of different stacking aren't told apart. Wavenumbers are with the slab held still, so by the reduced mass the stretch of a bond to one of its atoms is too low, by up to about half where that atom is much the lighter. The layer is held still too, so the stretch of a heavy atom's bond to one of its light atoms can be several times too low. The layer serves as the surface. Its atoms stay near their places in the lowest arrangement found in which all touch the slab, and none of the slab's moves by over about 1.8 Å. Each energy is taken against that layer alone. Whatever the equation names is added to the whole layer. Whether such a layer would form, or last at a process's temperature, isn't tested here.", "the_layer_alone_in_rev-vdW-DF2": {"copies_by_their_bonds": {"Si to 1 Co and 1 Si": 10, "Si to 1 Co and 2 Si": 2, "Si to 2 Co and 2 Si": 2, "Si to 2 Co and 3 Si": 2, "Si to 2 Co and 1 Si": 1, "Si to 1 Co": 1}, "contacts_of_bonding_length_between_copies": {"Si–Si": 27}}, "known_errors": ["Against 9 binding energies of H, O and small molecules on Ru, Rh and Ir, derived from measurements, the mean absolute error was 0.33 eV (29% of the mean size) in rev-vdW-DF2, 0.49 (43%) in r²SCAN+rVV10, 0.33 (29%) in optB88-vdW and 0.29 (25%) in RPBE. In rev-vdW-DF2, all of them were too strong. RPBE's error is mostly that of NH₃ and two alkanes, which it binds too weakly or not at all. In rev-vdW-DF2, 7 differences between them of over 0.2 eV (0.61 on average) were 25% off, and 100% had the right sign. So rev-vdW-DF2 missed our pass mark (0.2 eV and 25%, with differences under 50% off and 85% right in sign). Trends between faces are barely tested. No measured case had a halogen, a precursor or a large ligand, or was on Mo or a compound.", "In all 26 whole reactions that were checked against tabulated enthalpies (of metal halides, carbonyls and RuO₄), all four methods put the way from the gaseous precursor to the film too far uphill, by a mean 1.6 to 1.9 eV a molecule (47% to 57% of the mean size). Their spread doesn't show this error, and how it's shared among the steps is unknown.", "That check is of clean faces. Among spectators only two values were checked, water's binding among O on Ru and CO's barrier to burning among O on Rh (with 0.44 of a layer, against the measured 0.5), and the mean absolute error was 0.18 eV (20% of the mean size) in rev-vdW-DF2, 0.33 (37%) in r²SCAN+rVV10, 0.18 (21%) in optB88-vdW and 0.27 (30%) in RPBE. These are too few for a pass.", "A lower arrangement may exist. A fragment that is no step's reactant has seldom had such a start.", "Of 161 random states and tops on covered faces, a search twice as long from another seed found one lower by over 0.1 eV for 29 (18%), by 1.12 eV at most, and only a higher one for 25. It found one for 1 of the 2 that had none.", "In 14 random cases with no spin in the narrower cells, VASP's r²SCAN+rVV10 gave the saddles' heights over their two ends within 0.008 eV of this program's on average (1.0% of their mean size), and 0.04 eV at worst."], "search": "The learned potential PET-MAD relaxed 112 starts, and then 64 changes to the lowest. Another learned potential relaxed the lowest again, with more starts. DFT relaxed 5 of the proposed structures.", "reaction": "Co(solid) + 3 CH4(g) → Co(CH2CHCH)* + 4 H2(g)", "its_energy_eV": {"covered": {"rev-vdW-DF2": 1.94, "r²SCAN+rVV10": 2.25, "optB88-vdW": 2.12, "RPBE": 2.85, "range": "0.91 eV, 40% of their mean size (0.31 eV without RPBE)", "signs": "agree"}, "clean": {"rev-vdW-DF2": 3.09, "r²SCAN+rVV10": 3.6, "optB88-vdW": 3.08, "RPBE": 4.02}}, "rise_from_the_clean_face_eV": {"rev-vdW-DF2": -1.15, "r²SCAN+rVV10": -1.35, "optB88-vdW": -0.96, "RPBE": -1.18, "range": "0.39 eV, 34% of their mean size (0.39 eV without RPBE)", "signs": "agree"}, "in_rev-vdW-DF2": {"bonded": "Co to 1 Co and 6 Si; C to 1 Si (×2)", "bonded_on_the_clean_face": "Co to 3 Co and 2 Si; C to 1 Co", "bonds_to_the_slab_Å": {"Co1–Si(l)": [2.22, 2.33, 2.37, 2.38, 2.41], "Co1–Si(s)": [2.31], "Co1–Co(s)": [2.6], "C2–Si(l)": [1.86], "C6–Si(l)": [1.92]}, "own_bonds_Å": {"Co1–C2": 2.16, "C2–H3": 1.09, "C2–C4": 1.39, "C4–H5": 1.1, "C4–C6": 1.5, "C6–H7": 1.1, "C6–H8": 1.1}, "bader_charge_e": -1.81, "bader_charges_e": {"Co1": -0.44, "C2": -0.81, "H3": 0.04, "C4": -0.08, "H5": 0.04, "C6": -0.62, "H7": 0.02, "H8": 0.03}, "work_function_eV": {"the_layer_alone": 4.58, "with_it": 4.23}, "structure_Å": "Co1 0.00 0.00 2.00; C2 0.36 1.33 3.67; H3 1.28 1.01 4.16; C4 -0.85 0.81 4.10; H5 -0.87 0.01 4.84; C6 -2.13 1.49 3.73; H7 -3.01 1.07 4.24; H8 -2.10 2.58 3.89; Si(s) 0.28 -0.62 -0.20; Co(s) -0.76 1.62 0.12; Si(l) 1.17 -1.88 2.05; Si(l) 0.47 2.36 2.13; Si(l) -2.18 0.94 1.89; Si(l) 2.21 0.35 1.22; Si(l) -1.54 -1.58 1.26"}, "doubts": ["Some of these results are doubtful; see the notes after them."], "notes_on_the_results": {"doubts": ["Co(CH2CHCH)* moves an atom of the slab or the layer by 1.56 Å, so it doesn't simply lie on the face as that was cut."]}, "run_times": ["a search for a fragment's layers with the learned potential PET-MAD (120 atoms): 4,148 s on 16 vCPUs (AMD EPYC).", "anneals by molecular dynamics, and relaxations with a learned potential, and not DFT (114 atoms): 152 s on one shared H100.", "relaxations with a learned potential, and not DFT, 2 runs (114 to 122 atoms): 2 to 34 s each on one shared H100.", "rev-vdW-DF2 relaxation of a slab in our DFT code, 10 runs (114 to 122 atoms): 94 to 576 s each on 16 vCPUs (AMD EPYC, Intel Xeon).", "rev-vdW-DF2 single point on a slab in our DFT code, with a search for lower electronic states, 5 runs (114 to 122 atoms): 37 to 1,071 s each on 16 vCPUs (AMD EPYC, Intel Xeon).", "a search for a fragment's poses with the learned potential PET-MAD (122 atoms): 938 s on 16 vCPUs (AMD EPYC).", "r²SCAN+rVV10 single point on a slab in our DFT code, with a search for lower electronic states, 2 runs (114 to 122 atoms): 233 to 432 s each on 16 vCPUs (AMD EPYC, Intel Xeon).", "optB88-vdW single point on a slab in our DFT code, with a search for lower electronic states, 2 runs (114 to 122 atoms): 66 to 168 s each on 16 vCPUs (AMD EPYC, Intel Xeon).", "RPBE single point on a slab in our DFT code, with a search for lower electronic states, 2 runs (114 to 122 atoms): 49 to 181 s each on 16 vCPUs (AMD EPYC, Intel Xeon).", "rev-vdW-DF2 force constants of an adsorbate by finite differences in our DFT code, 2 runs (122 atoms): 942 to 2,025 s each on 16 vCPUs (Intel Xeon)."]}